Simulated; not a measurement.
{"formula": "Be3(AsO4)2·2H2O", "space_group": "C2/c", "property": "infrared spectrum", "method": {"name": "r²SCAN, from the harmonic vibrations at Γ and the Born charges", "program": "dft", "known_error": "In our tests of r²SCAN on 200 measured infrared and Raman lines of 41 crystals, half of the frequencies were within 1.6% and nine in ten within 7%, soft ones worst, but no intensity was compared with a measurement."}, "notes": ["By symmetry, the optical modes are 28Ag + 29Bg, seen in Raman spectra alone; and 27Au + 27Bu, seen in infrared spectra alone.", "Only a few kinds of bond are examined in naming a mode's motion, so it may also stretch others.", "The lines are at their harmonic, transverse frequencies. Stability away from Γ wasn't calculated. Intensities are areas, averaged over directions and for a mole of the formula as it's written. A relative one has the largest as 100, and is null where symmetry forbids the line. Brackets give the direction of the field that is absorbed. Only the main shares of the kinetic energy are given.", "Harmonic stretches of bonds to H lie several per cent above the real ones.", "The remaining notes are on the crystal's structure and ground state.", "The gap in r²SCAN is typically 20 to 30% too narrow, by our tests."], "values": {"infrared_active_lines": 54, "strongest_line_cm-1": 3287, "its_intensity_km_per_mol": 2599, "total_intensity_km_per_mol": 15440, "highest_polar_longitudinal_frequency_cm-1": 3682, "lines": [{"frequency_cm-1": 50, "symmetry": "Bg", "relative_intensity": null, "raman_active": true, "kinetic_energy": "O 59%, As 33%"}, {"frequency_cm-1": 81, "symmetry": "Ag", "relative_intensity": null, "raman_active": true, "kinetic_energy": "O 53%, As 43%"}, {"frequency_cm-1": 91, "symmetry": "Bu (⊥ b)", "relative_intensity": 2, "raman_active": false, "kinetic_energy": "O 70%, As 21%"}, {"frequency_cm-1": 102, "symmetry": "Ag", "relative_intensity": null, "raman_active": true, "kinetic_energy": "O 85%"}, {"frequency_cm-1": 118, "symmetry": "Bg", "relative_intensity": null, "raman_active": true, "kinetic_energy": "O 79%", "motion": "shifts H₂O groups"}, {"frequency_cm-1": 130, "symmetry": "Bg", "relative_intensity": null, "raman_active": true, "kinetic_energy": "O 64%, As 26%"}, {"frequency_cm-1": 137, "symmetry": "Au (∥ b)", "relative_intensity": 0, "raman_active": false, "kinetic_energy": "O 74%, As 15%"}, {"frequency_cm-1": 139, "symmetry": "Au (∥ b)", "relative_intensity": 0, "raman_active": false, "kinetic_energy": "O 78%, As 18%"}, {"frequency_cm-1": 142, "symmetry": "Ag", "relative_intensity": null, "raman_active": true, "kinetic_energy": "O 69%, As 24%"}, {"frequency_cm-1": 152, "symmetry": "Bg", "relative_intensity": null, "raman_active": true, "kinetic_energy": "As 54%, O 43%"}, {"frequency_cm-1": 158, "symmetry": "Bu (⊥ b)", "relative_intensity": 2, "raman_active": false, "kinetic_energy": "O 63%, As 30%"}, {"frequency_cm-1": 164, "symmetry": "Au (∥ b)", "relative_intensity": 0, "raman_active": false, "kinetic_energy": "O 56%, As 32%"}, {"frequency_cm-1": 166, "symmetry": "Ag", "relative_intensity": null, "raman_active": true, "kinetic_energy": "O 61%, As 34%"}, {"frequency_cm-1": 170, "symmetry": "Bu (⊥ b)", "relative_intensity": 2, "raman_active": false, "kinetic_energy": "O 79%", "motion": "shifts H₂O groups"}, {"frequency_cm-1": 174, "symmetry": "Bg", "relative_intensity": null, "raman_active": true, "kinetic_energy": "O 60%, As 31%"}, {"frequency_cm-1": 177, "symmetry": "Bu (⊥ b)", "relative_intensity": 0, "raman_active": false, "kinetic_energy": "O 70%"}, {"frequency_cm-1": 185, "symmetry": "Bg", "relative_intensity": null, "raman_active": true, "kinetic_energy": "O 78%"}, {"frequency_cm-1": 192, "symmetry": "Au (∥ b)", "relative_intensity": 0, "raman_active": false, "kinetic_energy": "O 72%, As 18%"}, {"frequency_cm-1": 195, "symmetry": "Ag", "relative_intensity": null, "raman_active": true, "kinetic_energy": "O 68%, As 23%"}, {"frequency_cm-1": 202, "symmetry": "Ag", "relative_intensity": null, "raman_active": true, "kinetic_energy": "O 80%"}, {"frequency_cm-1": 227, "symmetry": "Bu (⊥ b)", "relative_intensity": 3, "raman_active": false, "kinetic_energy": "O 88%"}, {"frequency_cm-1": 244, "symmetry": "Au (∥ b)", "relative_intensity": 1, "raman_active": false, "kinetic_energy": "O 73%, As 20%"}, {"frequency_cm-1": 248, "symmetry": "Bg", "relative_intensity": null, "raman_active": true, "kinetic_energy": "O 59%, As 23%"}, {"frequency_cm-1": 255, "symmetry": "Ag", "relative_intensity": null, "raman_active": true, "kinetic_energy": "O 65%, As 21%"}, {"frequency_cm-1": 257, "symmetry": "Au (∥ b)", "relative_intensity": 0, "raman_active": false, "kinetic_energy": "O 89%"}, {"frequency_cm-1": 267, "symmetry": "Bg", "relative_intensity": null, "raman_active": true, "kinetic_energy": "O 83%"}, {"frequency_cm-1": 278, "symmetry": "Au (∥ b)", "relative_intensity": 0, "raman_active": false, "kinetic_energy": "O 71%, As 23%"}, {"frequency_cm-1": 280, "symmetry": "Ag", "relative_intensity": null, "raman_active": true, "kinetic_energy": "O 59%, As 39%"}, {"frequency_cm-1": 289, "symmetry": "Bu (⊥ b)", "relative_intensity": 2, "raman_active": false, "kinetic_energy": "O 90%"}, {"frequency_cm-1": 298, "symmetry": "Bg", "relative_intensity": null, "raman_active": true, "kinetic_energy": "O 88%"}, {"frequency_cm-1": 308, "symmetry": "Bu (⊥ b)", "relative_intensity": 1, "raman_active": false, "kinetic_energy": "O 86%"}, {"frequency_cm-1": 309, "symmetry": "Au (∥ b)", "relative_intensity": 3, "raman_active": false, "kinetic_energy": "O 77%"}, {"frequency_cm-1": 315, "symmetry": "Ag", "relative_intensity": null, "raman_active": true, "kinetic_energy": "O 63%"}, {"frequency_cm-1": 334, "symmetry": "Bg", "relative_intensity": null, "raman_active": true, "kinetic_energy": "O 88%"}, {"frequency_cm-1": 347, "symmetry": "Ag", "relative_intensity": null, "raman_active": true, "kinetic_energy": "O 76%"}, {"frequency_cm-1": 350, "symmetry": "Ag", "relative_intensity": null, "raman_active": true, "kinetic_energy": "O 89%"}, {"frequency_cm-1": 355, "symmetry": "Bu (⊥ b)", "relative_intensity": 10, "raman_active": false, "kinetic_energy": "O 66%, As 21%"}, {"frequency_cm-1": 367, "symmetry": "Au (∥ b)", "relative_intensity": 0, "raman_active": false, "kinetic_energy": "O 80%"}, {"frequency_cm-1": 372, "symmetry": "Au (∥ b)", "relative_intensity": 3, "raman_active": false, "kinetic_energy": "O 66%, As 20%"}, {"frequency_cm-1": 390, "symmetry": "Bu (⊥ b)", "relative_intensity": 18, "raman_active": false, "kinetic_energy": "O 69%"}, {"frequency_cm-1": 397, "symmetry": "Bg", "relative_intensity": null, "raman_active": true, "kinetic_energy": "O 76%"}, {"frequency_cm-1": 415, "symmetry": "Bu (⊥ b)", "relative_intensity": 0, "raman_active": false, "kinetic_energy": "O 90%"}, {"frequency_cm-1": 425, "symmetry": "Bg", "relative_intensity": null, "raman_active": true, "kinetic_energy": "O 60%, H 22%"}, {"frequency_cm-1": 439, "symmetry": "Au (∥ b)", "relative_intensity": 7, "raman_active": false, "kinetic_energy": "O 49%, H 26%"}, {"frequency_cm-1": 441, "symmetry": "Ag", "relative_intensity": null, "raman_active": true, "kinetic_energy": "H 78%, O 17%", "motion": "turns H₂O groups"}, {"frequency_cm-1": 453, "symmetry": "Au (∥ b)", "relative_intensity": 12, "raman_active": false, "kinetic_energy": "H 58%, O 35%", "motion": "turns H₂O groups"}, {"frequency_cm-1": 455, "symmetry": "Bg", "relative_intensity": null, "raman_active": true, "kinetic_energy": "H 66%, O 28%", "motion": "turns H₂O groups"}, {"frequency_cm-1": 461, "symmetry": "Bu (⊥ b)", "relative_intensity": 5, "raman_active": false, "kinetic_energy": "H 75%, O 22%", "motion": "turns H₂O groups"}, {"frequency_cm-1": 464, "symmetry": "Bu (⊥ b)", "relative_intensity": 0, "raman_active": false, "kinetic_energy": "O 74%"}, {"frequency_cm-1": 476, "symmetry": "Au (∥ b)", "relative_intensity": 4, "raman_active": false, "kinetic_energy": "O 67%, Be 29%"}, {"frequency_cm-1": 479, "symmetry": "Ag", "relative_intensity": null, "raman_active": true, "kinetic_energy": "O 72%, Be 22%"}, {"frequency_cm-1": 485, "symmetry": "Ag", "relative_intensity": null, "raman_active": true, "kinetic_energy": "O 73%, Be 17%"}, {"frequency_cm-1": 486, "symmetry": "Bg", "relative_intensity": null, "raman_active": true, "kinetic_energy": "O 81%"}, {"frequency_cm-1": 500, "symmetry": "Au (∥ b)", "relative_intensity": 0, "raman_active": false, "kinetic_energy": "O 84%"}, {"frequency_cm-1": 514, "symmetry": "Ag", "relative_intensity": null, "raman_active": true, "kinetic_energy": "O 84%"}, {"frequency_cm-1": 535, "symmetry": "Bg", "relative_intensity": null, "raman_active": true, "kinetic_energy": "O 79%, Be 17%"}, {"frequency_cm-1": 560, "symmetry": "Bu (⊥ b)", "relative_intensity": 3, "raman_active": false, "kinetic_energy": "O 65%, As 17%, Be 15%"}, {"frequency_cm-1": 629, "symmetry": "Bg", "relative_intensity": null, "raman_active": true, "kinetic_energy": "H 45%, Be 36%, O 16%"}, {"frequency_cm-1": 634, "symmetry": "Bu (⊥ b)", "relative_intensity": 1, "raman_active": false, "kinetic_energy": "Be 39%, H 38%, O 20%", "motion": "stretches Be–O"}, {"frequency_cm-1": 671, "symmetry": "Au (∥ b)", "relative_intensity": 12, "raman_active": false, "kinetic_energy": "Be 66%, O 25%", "motion": "stretches Be–O"}, {"frequency_cm-1": 674, "symmetry": "Ag", "relative_intensity": null, "raman_active": true, "kinetic_energy": "Be 61%, O 22%, H 16%", "motion": "stretches Be–O"}, {"frequency_cm-1": 676, "symmetry": "Bu (⊥ b)", "relative_intensity": 17, "raman_active": false, "kinetic_energy": "Be 73%, O 23%", "motion": "stretches Be–O"}, {"frequency_cm-1": 682, "symmetry": "Ag", "relative_intensity": null, "raman_active": true, "kinetic_energy": "Be 50%, O 44%", "motion": "stretches Be–O"}, {"frequency_cm-1": 682, "symmetry": "Au (∥ b)", "relative_intensity": 16, "raman_active": false, "kinetic_energy": "Be 60%, O 34%", "motion": "stretches Be–O"}, {"frequency_cm-1": 684, "symmetry": "Bg", "relative_intensity": null, "raman_active": true, "kinetic_energy": "Be 84%", "motion": "stretches Be–O"}, {"frequency_cm-1": 707, "symmetry": "Bu (⊥ b)", "relative_intensity": 11, "raman_active": false, "kinetic_energy": "Be 66%, O 21%", "motion": "stretches Be–O"}, {"frequency_cm-1": 710, "symmetry": "Au (∥ b)", "relative_intensity": 15, "raman_active": false, "kinetic_energy": "O 37%, H 34%, Be 26%"}, {"frequency_cm-1": 712, "symmetry": "Ag", "relative_intensity": null, "raman_active": true, "kinetic_energy": "Be 54%, O 23%, H 19%", "motion": "stretches Be–O"}, {"frequency_cm-1": 718, "symmetry": "Bu (⊥ b)", "relative_intensity": 24, "raman_active": false, "kinetic_energy": "Be 39%, H 32%, O 28%", "motion": "stretches Be–O"}, {"frequency_cm-1": 721, "symmetry": "Bg", "relative_intensity": null, "raman_active": true, "kinetic_energy": "Be 55%, O 21%, H 20%", "motion": "stretches Be–O"}, {"frequency_cm-1": 734, "symmetry": "Bu (⊥ b)", "relative_intensity": 15, "raman_active": false, "kinetic_energy": "O 51%, Be 27%, H 19%", "motion": "stretches Be–O and As–O"}, {"frequency_cm-1": 746, "symmetry": "Bg", "relative_intensity": null, "raman_active": true, "kinetic_energy": "O 76%", "motion": "stretches As–O"}, {"frequency_cm-1": 750, "symmetry": "Au (∥ b)", "relative_intensity": 4, "raman_active": false, "kinetic_energy": "H 56%, Be 23%, O 20%"}, {"frequency_cm-1": 752, "symmetry": "Bg", "relative_intensity": null, "raman_active": true, "kinetic_energy": "Be 59%, O 25%", "motion": "stretches Be–O"}, {"frequency_cm-1": 752, "symmetry": "Ag", "relative_intensity": null, "raman_active": true, "kinetic_energy": "H 64%, O 19%, Be 15%", "motion": "turns H₂O groups"}, {"frequency_cm-1": 763, "symmetry": "Bu (⊥ b)", "relative_intensity": 17, "raman_active": false, "kinetic_energy": "Be 65%, O 15%", "motion": "stretches Be–O"}, {"frequency_cm-1": 767, "symmetry": "Au (∥ b)", "relative_intensity": 11, "raman_active": false, "kinetic_energy": "Be 50%, O 41%", "motion": "stretches Be–O"}, {"frequency_cm-1": 775, "symmetry": "Ag", "relative_intensity": null, "raman_active": true, "kinetic_energy": "Be 63%, O 29%", "motion": "stretches Be–O"}, {"frequency_cm-1": 781, "symmetry": "Ag", "relative_intensity": null, "raman_active": true, "kinetic_energy": "O 76%, As 17%", "motion": "stretches As–O"}, {"frequency_cm-1": 791, "symmetry": "Bg", "relative_intensity": null, "raman_active": true, "kinetic_energy": "Be 41%, H 31%, O 23%"}, {"frequency_cm-1": 801, "symmetry": "Au (∥ b)", "relative_intensity": 4, "raman_active": false, "kinetic_energy": "O 70%", "motion": "stretches As–O"}, {"frequency_cm-1": 816, "symmetry": "Bu (⊥ b)", "relative_intensity": 50, "raman_active": false, "kinetic_energy": "O 68%, Be 16%", "motion": "stretches As–O"}, {"frequency_cm-1": 836, "symmetry": "Bg", "relative_intensity": null, "raman_active": true, "kinetic_energy": "O 57%, Be 32%", "motion": "stretches Be–O and As–O"}, {"frequency_cm-1": 859, "symmetry": "Bu (⊥ b)", "relative_intensity": 41, "raman_active": false, "kinetic_energy": "O 56%, H 21%", "motion": "stretches As–O and Be–O"}, {"frequency_cm-1": 862, "symmetry": "Bg", "relative_intensity": null, "raman_active": true, "kinetic_energy": "O 56%, H 21%", "motion": "stretches As–O"}, {"frequency_cm-1": 886, "symmetry": "Ag", "relative_intensity": null, "raman_active": true, "kinetic_energy": "O 75%", "motion": "stretches As–O"}, {"frequency_cm-1": 902, "symmetry": "Bu (⊥ b)", "relative_intensity": 40, "raman_active": false, "kinetic_energy": "O 65%, H 17%", "motion": "stretches As–O"}, {"frequency_cm-1": 915, "symmetry": "Bg", "relative_intensity": null, "raman_active": true, "kinetic_energy": "O 74%", "motion": "stretches As–O"}, {"frequency_cm-1": 916, "symmetry": "Au (∥ b)", "relative_intensity": 15, "raman_active": false, "kinetic_energy": "H 57%, O 24%, Be 16%", "motion": "turns H₂O groups"}, {"frequency_cm-1": 925, "symmetry": "Ag", "relative_intensity": null, "raman_active": true, "kinetic_energy": "O 72%, H 20%", "motion": "stretches As–O"}, {"frequency_cm-1": 929, "symmetry": "Bu (⊥ b)", "relative_intensity": 3, "raman_active": false, "kinetic_energy": "O 57%, H 29%", "motion": "stretches As–O"}, {"frequency_cm-1": 932, "symmetry": "Bg", "relative_intensity": null, "raman_active": true, "kinetic_energy": "O 42%, H 34%"}, {"frequency_cm-1": 936, "symmetry": "Ag", "relative_intensity": null, "raman_active": true, "kinetic_energy": "O 48%, H 34%"}, {"frequency_cm-1": 946, "symmetry": "Au (∥ b)", "relative_intensity": 16, "raman_active": false, "kinetic_energy": "O 74%, Be 15%", "motion": "stretches As–O and Be–O"}, {"frequency_cm-1": 968, "symmetry": "Au (∥ b)", "relative_intensity": 10, "raman_active": false, "kinetic_energy": "O 77%", "motion": "stretches As–O"}, {"frequency_cm-1": 977, "symmetry": "Ag", "relative_intensity": null, "raman_active": true, "kinetic_energy": "O 60%, H 18%", "motion": "stretches As–O and Be–O"}, {"frequency_cm-1": 988, "symmetry": "Au (∥ b)", "relative_intensity": 1, "raman_active": false, "kinetic_energy": "O 60%, H 19%", "motion": "stretches As–O and Be–O"}, {"frequency_cm-1": 991, "symmetry": "Bg", "relative_intensity": null, "raman_active": true, "kinetic_energy": "O 54%, Be 39%", "motion": "stretches Be–O"}, {"frequency_cm-1": 1006, "symmetry": "Bu (⊥ b)", "relative_intensity": 5, "raman_active": false, "kinetic_energy": "O 54%, Be 44%", "motion": "stretches Be–O"}, {"frequency_cm-1": 1615, "symmetry": "Bg", "relative_intensity": null, "raman_active": true, "kinetic_energy": "H 93%", "motion": "bends H₂O groups"}, {"frequency_cm-1": 1617, "symmetry": "Bu (⊥ b)", "relative_intensity": 5, "raman_active": false, "kinetic_energy": "H 93%", "motion": "bends H₂O groups"}, {"frequency_cm-1": 1635, "symmetry": "Au (∥ b)", "relative_intensity": 4, "raman_active": false, "kinetic_energy": "H 93%", "motion": "bends H₂O groups"}, {"frequency_cm-1": 1639, "symmetry": "Ag", "relative_intensity": null, "raman_active": true, "kinetic_energy": "H 93%", "motion": "bends H₂O groups"}, {"frequency_cm-1": 3287, "symmetry": "Bu (⊥ b)", "relative_intensity": 100, "raman_active": false, "kinetic_energy": "H 94%", "motion": "stretches O–H"}, {"frequency_cm-1": 3298, "symmetry": "Bg", "relative_intensity": null, "raman_active": true, "kinetic_energy": "H 94%", "motion": "stretches O–H"}, {"frequency_cm-1": 3310, "symmetry": "Ag", "relative_intensity": null, "raman_active": true, "kinetic_energy": "H 94%", "motion": "stretches O–H"}, {"frequency_cm-1": 3312, "symmetry": "Au (∥ b)", "relative_intensity": 27, "raman_active": false, "kinetic_energy": "H 94%", "motion": "stretches O–H"}, {"frequency_cm-1": 3663, "symmetry": "Bu (⊥ b)", "relative_intensity": 10, "raman_active": false, "kinetic_energy": "H 94%", "motion": "stretches O–H"}, {"frequency_cm-1": 3667, "symmetry": "Ag", "relative_intensity": null, "raman_active": true, "kinetic_energy": "H 94%", "motion": "stretches O–H"}, {"frequency_cm-1": 3668, "symmetry": "Bg", "relative_intensity": null, "raman_active": true, "kinetic_energy": "H 94%", "motion": "stretches O–H"}, {"frequency_cm-1": 3668, "symmetry": "Au (∥ b)", "relative_intensity": 38, "raman_active": false, "kinetic_energy": "H 94%", "motion": "stretches O–H"}]}, "structure": {"cell": {"a": 16.351, "b": 4.655, "c": 9.877, "beta": 93.78}, "sites": [["Be", "4e", 0, 0.1916, 0.25], ["Be", "8f", 0.2472, 0.0543, 0.1611], ["H", "8f", 0.0647, 0.3983, 0.6909], ["H", "8f", 0.0935, 0.3316, 0.1052], ["As", "8f", 0.1545, 0.0522, 0.4018], ["O", "8f", 0.0479, 0.418, 0.1519], ["O", "8f", 0.0609, 0.0224, 0.8337], ["O", "8f", 0.1645, 0.0751, 0.0606], ["O", "8f", 0.1764, 0.4024, 0.3995], ["O", "8f", 0.2244, 0.1108, 0.8021]], "relaxed_in": "r²SCAN", "starting_structure": "a measured one from the Crystallography Open Database"}, "ground_state": {"method": "r²SCAN", "program": "dft", "energy_above_hull_meV_per_atom": 0, "magnetic_order": "none"}, "notes_on_the_results": {"notes": ["The Born charges, as means over directions and each element's atoms, are 1.93 for Be, 0.61 for H, 3.45 for As and −1.51 for O. A line's dipole needn't follow from the mean Born charges, since their principal values run from 1.57 to 2.53 for Be, from 0.30 to 1.36 for H and from −2.41 to −0.75 for O."]}, "run_times": {"this_property": ["r²SCAN DFPT Γ-point phonons, permittivity and Born charges with their ground state (38 atoms, 30 k-points, further k-points of its own for the field's response): 2.4 min on 16 vCPUs (Intel Xeon)."]}}